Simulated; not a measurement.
{"formula": "CsClO4", "space_group": "F-43m", "property": "electronic permittivity and Born charges", "method": {"name": "HSE06 perturbation theory, with the ions held, on the structure from r²SCAN", "program": "dft", "known_error": "In our tests of HSE06 on 19 crystals without moments, the electronic permittivity was typically 2% from the measured one, and at worst 35% too low."}, "notes": ["The indices and the reflectance, at normal incidence, hold well below the gap and above the vibrations, and the polarisability is by Clausius and Mossotti's relation.", "Tensors have x along a and y in the plane of a and b, and a Born tensor is that of the atom at its site's listed position, with a row for each direction of the field.", "The structure's stability wasn't tested in HSE06.", "The remaining notes are on the crystal's structure and ground state.", "A real form can lie above another if it is made at high pressure or temperature. DFT can also misrank two forms, as r²SCAN puts rutile above anatase, and hcp Co above bcc.", "The gap in r²SCAN is typically 20 to 30% too narrow, by our tests."], "caution": "The crystal's structure or ground state is in some doubt; see the notes after the results.", "values": {"electronic_permittivity": 2.08, "refractive_index": 1.44, "principal_refractive_indices": [1.442, 1.442, 1.442], "birefringence": 0.0, "reflectance_below_the_gap": 0.033, "electronic_polarisability_Å3_per_formula_unit": 7.77, "electronic_permittivity_tensor": [[2.08, 0, 0], [0, 2.08, 0], [0, 0, 2.08]], "born_charges_e": [{"site": "Cs", "mean": 1.31}, {"site": "Cl", "mean": 3.22}, {"site": "O", "mean": -1.13, "tensor": [[-1.13, -0.34, -0.34], [-0.34, -1.13, -0.34], [-0.34, -0.34, -1.13]]}]}, "measured": ["Measured on CsClO4 (Pnma): refractive index 1.479 (at 589 nm)."], "structure": {"cell": {"a": 7.895}, "sites": [["Cs", "4a", 0, 0, 0], ["Cl", "4b", 0.5, 0.5, 0.5], ["O", "16e", 0.3939, 0.3939, 0.3939]], "relaxed_in": "r²SCAN", "starting_structure": "a calculated one from the Materials Project"}, "ground_state": {"method": "r²SCAN", "program": "dft", "energy_above_hull_meV_per_atom": 32, "magnetic_order": "none"}, "notes_on_the_results": {"notes": ["The remaining notes are on the crystal's structure and ground state.", "Another structure of this formula, one from the Materials Project in space group Pnma, lies 15 meV per atom below the crystal."]}, "run_times": {"this_property": ["HSE06 single point (6 atoms, 3×3×3 k-mesh): 7 s on 16 vCPUs (AMD EPYC).", "HSE06 DFPT permittivity and Born charges with their ground state (6 atoms, 3×3×3 k-mesh, further k-points of its own for the field's response): 11 s on 16 vCPUs (AMD EPYC).", "Together these used 4.8 vCPU-minutes."]}}